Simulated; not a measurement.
{"formula": "La4RhSn", "space_group": "P2_1/m", "property": "Bader charges", "method": {"name": "r²SCAN, with Bader's analysis of the density", "program": "our DFT code", "known_error": "In our tests on over 100 crystals, our DFT code's and VASP's mean charges of an element differed by 0.01 e in the median, and by about 0.3 e at most, in perchlorates, where our DFT code's match a calculation with all the electrons."}, "notes": ["Sites are numbered by element in the order of the structure's list, and are given only where an element's atoms differ by 0.05 e or more.", "A Bader charge is not an oxidation state: in a salt it's usually smaller, and in an alloy it also counts how the atoms share the space.", "Our own script averages the atoms' charges, and gives any maximum of the density on a bond between two like atoms of a non-metal or metalloid to those atoms.", "Electrons between the atoms, as in an electride, count as an atom's unless the density has a maximum there.", "The values leave out spin–orbit coupling."], "caution": "The crystal's structure or ground state is in some doubt; see the notes after the results.", "structure": {"cell": {"a": 6.432, "b": 7.209, "c": 8.431, "beta": 95.82}, "sites": [["La", "2e", 0.0977, 0.25, 0.0632], ["La", "2e", 0.8408, 0.25, 0.6231], ["La", "4f", 0.3961, 0.5044, 0.7778], ["Rh", "2e", 0.6695, 0.25, 0.9383], ["Sn", "2e", 0.2843, 0.25, 0.4425]], "relaxed_in": "r²SCAN", "starting_structure": "a calculated one from the Alexandria database"}, "values": {"mean_charges_e": {"La": 0.98, "Rh": -2.04, "Sn": -1.88}, "charges_of_unlike_sites_e": {"La1": 0.9, "La2": 1.17, "La3": 0.93}, "mean_basin_volumes_Å3": {"La": 29.1, "Rh": 32.1, "Sn": 45.8}}, "ground_state": {"method": "r²SCAN", "program": "our DFT code", "energy_above_hull_meV_per_atom": 66, "magnetic_order": "antiferromagnetic"}, "notes_on_the_results": {"notes": ["The remaining notes are on the crystal's structure and ground state.", "DFT often gives a metal weak moments that the real one lacks, so this one's may not be real."]}, "run_times": {"this_property": ["Our DFT code, r²SCAN single point with Bader charges, 2 runs (12 atoms, 240 k-points, spin-polarised): 4.5 to 11 min each on 16 vCPUs (Intel Xeon)."]}}